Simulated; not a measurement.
{"formula": "AlOCl", "space_group": "Pmmn", "property": "infrared spectrum", "method": {"name": "r²SCAN+rVV10, from the harmonic vibrations at Γ and the Born charges, with the response to a field in r²SCAN", "program": "dft", "known_error": "In our tests of r²SCAN on 200 measured infrared and Raman lines of 41 crystals, half of the frequencies were within 1.6% and nine in ten within 7%, soft ones worst, but no intensity was compared with a measurement."}, "notes": ["By symmetry, the optical modes are 3Ag + 3B2g + 3B3g, seen in Raman spectra alone; and 2B1u + 2B2u + 2B3u, seen in infrared spectra alone.", "Only a few kinds of bond are examined in naming a mode's motion, so it may also stretch others.", "The lines are at their harmonic, transverse frequencies. Stability away from Γ wasn't calculated. Intensities are areas, averaged over directions and for a mole of the formula as it's written. A relative one has the largest as 100, and is null where symmetry forbids the line. Brackets give the direction of the field that is absorbed. Only the main shares of the kinetic energy are given.", "The remaining notes are on the crystal's structure and ground state.", "The gap in r²SCAN+rVV10 is typically 20 to 30% too narrow, by our tests."], "caution": "Some of these results are doubtful; see the notes after them.", "values": {"infrared_active_lines": 6, "strongest_line_cm-1": 350, "its_intensity_km_per_mol": 661, "total_intensity_km_per_mol": 1716, "highest_polar_longitudinal_frequency_cm-1": 810, "lines": [{"frequency_cm-1": 126, "symmetry": "B3g", "relative_intensity": null, "raman_active": true, "kinetic_energy": "Cl 99%"}, {"frequency_cm-1": 147, "symmetry": "B2g", "relative_intensity": null, "raman_active": true, "kinetic_energy": "Cl 88%"}, {"frequency_cm-1": 168, "symmetry": "B2u (∥ b)", "relative_intensity": 2, "raman_active": false, "kinetic_energy": "Cl 55%, Al 30%, O 15%"}, {"frequency_cm-1": 230, "symmetry": "B3u (∥ a)", "relative_intensity": 4, "raman_active": false, "kinetic_energy": "Cl 53%, O 28%, Al 19%"}, {"frequency_cm-1": 249, "symmetry": "Ag", "relative_intensity": null, "raman_active": true, "kinetic_energy": "Cl 85%"}, {"frequency_cm-1": 330, "symmetry": "B2g", "relative_intensity": null, "raman_active": true, "kinetic_energy": "Al 89%"}, {"frequency_cm-1": 350, "symmetry": "B3u (∥ a)", "relative_intensity": 100, "raman_active": false, "kinetic_energy": "O 52%, Al 47%", "motion": "stretches Al–O"}, {"frequency_cm-1": 391, "symmetry": "B1u (∥ c)", "relative_intensity": 6, "raman_active": false, "kinetic_energy": "Cl 55%, Al 28%, O 18%"}, {"frequency_cm-1": 402, "symmetry": "B3g", "relative_intensity": null, "raman_active": true, "kinetic_energy": "Al 92%"}, {"frequency_cm-1": 440, "symmetry": "Ag", "relative_intensity": null, "raman_active": true, "kinetic_energy": "O 86%", "motion": "stretches Al–O"}, {"frequency_cm-1": 520, "symmetry": "B2g", "relative_intensity": null, "raman_active": true, "kinetic_energy": "O 99%", "motion": "stretches Al–O"}, {"frequency_cm-1": 542, "symmetry": "Ag", "relative_intensity": null, "raman_active": true, "kinetic_energy": "Al 72%"}, {"frequency_cm-1": 614, "symmetry": "B1u (∥ c)", "relative_intensity": 59, "raman_active": false, "kinetic_energy": "O 62%, Al 38%", "motion": "stretches Al–O"}, {"frequency_cm-1": 641, "symmetry": "B2u (∥ b)", "relative_intensity": 88, "raman_active": false, "kinetic_energy": "O 64%, Al 36%", "motion": "stretches Al–O"}, {"frequency_cm-1": 819, "symmetry": "B3g", "relative_intensity": null, "raman_active": true, "kinetic_energy": "O 92%", "motion": "stretches Al–O"}]}, "structure": {"origin_choice": 2, "cell": {"a": 3.142, "b": 3.612, "c": 7.787}, "sites": [["Al", "2a", 0.25, 0.25, 0.1056], ["O", "2b", 0.25, 0.75, 0.0496], ["Cl", "2b", 0.25, 0.75, 0.6797]], "relaxed_in": "r²SCAN+rVV10", "starting_structure": "a calculated one from the Materials Project"}, "ground_state": {"method": "r²SCAN+rVV10", "program": "dft", "energy_above_hull_meV_per_atom": 5, "magnetic_order": "none"}, "notes_on_the_results": {"notes": ["The second strongest line, at 641 cm⁻¹, is 88% as strong as the strongest, so a small error could make them change places.", "The Born charges, as means over directions and each element's atoms, are 2.87 for Al, −1.99 for O and −0.89 for Cl. A line's dipole needn't follow from the mean Born charges, since their principal values run from −1.30 to −0.45 for Cl.", "The remaining notes are on the crystal's structure and ground state.", "An estimate puts this formula's other structure higher. It rests on a stored DFT result in the DFT code's r²SCAN, shifted by a fit to the scale of the DFT code's r²SCAN+rVV10. Only the shift depends on a structure that a learned potential relaxed."]}, "run_times": {"this_property": ["r²SCAN+rVV10 finite-difference Γ-point phonons with their ground state (6 atoms, 100 k-points): 13 s on 16 vCPUs (AMD EPYC).", "r²SCAN DFPT permittivity and Born charges with their ground state (6 atoms, 100 k-points, further k-points of its own for the field's response): 13 s on 4 vCPUs (AMD EPYC).", "Together these used 4.3 vCPU-minutes."]}}